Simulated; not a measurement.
{"formula": "Ti3Ir", "space_group": "Pm-3n", "property": "sound speeds, the Debye temperature, and rough estimates of the thermal conductivity", "method": {"name": "Christoffel's equation for sound, starting from the crystal as relaxed in revPBE+D3", "program": "dft", "run_in": "revPBE+D3", "by_quantity": ["Debye temperature, longitudinal speed of sound, transverse speed of sound: revPBE+D3, from the elastic constants"], "in_general": "The elastic constants, from strained cells in the ground state's own method, give the speeds and the Debye temperature. Cahill's model gives the conductivity of a glass, and Slack's formula a rough one for the crystal, with no scattering calculated and the anharmonicity guessed from Poisson's ratio. In our test on 51 measured crystals, with r²SCAN's elastic constants, Slack's was typically off by a factor of 2.6, either way. The ground state's own program gives the stresses. Our own scripts fit the elastic constants to them, and apply the published formulas."}, "values": {"longitudinal_sound_speed_of_a_polycrystal_in_km/s": 4.88, "shear_sound_speed_of_a_polycrystal_in_km/s": 1.67, "Debye_mean_of_the_sound_speeds_in_km/s": 1.9, "highest_sound_speed_in_any_direction_in_km/s": 4.88, "lowest_sound_speed_in_any_direction_in_km/s": 1.66, "acoustic_impedance_of_a_polycrystal_in_MRayl": 45.9, "Debye_temperature_from_the_elastic_constants_in_K": 230, "least_lattice_thermal_conductivity_at_300_K_by_Cahill's_model_in_W/(m_K)": 0.69, "lattice_thermal_conductivity_at_300_K_by_Slack's_formula_in_W/(m_K)": null}, "structure": {"cell": {"a": 4.913}, "sites": [["Ti", "6c", 0.25, 0, 0.5], ["Ir", "2a", 0, 0, 0]], "relaxed_in": "revPBE+D3", "starting_structure": "a measured one from the Crystallography Open Database"}, "notes_on_the_results": {"notes": ["Sound, from the elastic constants by the DFT code's revPBE+D3: in a polycrystal 4.88 km/s lengthwise and 1.67 in shear, from a bulk modulus of 189 GPa, a shear modulus of 26.3 GPa and a density of 9.41 g/cm³. Its acoustic impedance is 45.9 MRayl.", "The three waves' speeds in km/s are 4.87, 1.68 and 1.68 along a. Over all directions they range from 1.66 to 4.88.", "Debye temperature: 230 K, from a mean speed of 1.90 km/s, which is over the single crystal's directions and weights the slowest waves most.", "Cahill's model gives 0.69 W/(m K) at 300 K for the conductivity that its lattice would have as a glass, which is roughly the least that it could have.", "In revPBE+D3 it is a metal, whose electrons carry and scatter heat, so Slack's estimate is left out."]}, "run_times": {"this_calculation": ["revPBE+D3 relaxation in a fixed cell for the elastic constants, 2 runs (8 atoms, 14×14×14 k-mesh): 29 s (4 steps) and 33 s (5 steps) on 16 vCPUs (AMD EPYC)."]}}